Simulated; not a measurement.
{"molecule": "RhCp(thf)", "what": "How (cyclopentadienyl)(tetrahydrofuran)rhodium ionises, takes up an electron and breaks into ions, in the gas", "formula": "C9H13ORh", "ligands": {"Cp": "cyclopentadienyl", "thf": "tetrahydrofuran"}, "about": "Each species is calculated as one molecule in vacuum, in its lowest form found. Molecules are chosen to fill series, and some have never been made.", "series": ["The ions of MCp(thf), in the gas", "The ions of RhCpL (L neutral), in the gas", "Ions by the loss of Cp from MCp(thf), in the gas", "Ions by the loss of Cp from RhCpL (L neutral), in the gas", "Ions by the loss of thf from MCp(thf), in the gas", "Ions by the loss of L from RhCpL (L neutral), in the gas"], "method": {"program": "PySCF 2.15.1, with density fitting. Our own code converges most of its orbitals, by direct minimisation, moves the atoms, and does some of its sums in a faster order.", "structures": "Relaxed in ωB97X-D3(BJ) and def2-TZVP (def2-SVP on C and H past 12 atoms), with core potentials beyond Kr, and with diffuse s and p functions for an anion. Differences of its forces gave the harmonic vibrations. Hirshfeld's charges and spins rest on spherical, spin-restricted Hartree–Fock atoms in their ground configurations, with fractional fillings.", "search": "A neutral's shapes, conformers and spins were searched with the learned potential OrbMol-v2, and then with DFT. Each ion was relaxed in its likely spins, first in def2-SVP, from the neutral's structure, from forms that the potential proposed and, with up to 8 atoms, from stretched and bent ones. It's the lowest form that any start reached, even if its bonds changed. Other isomers weren't searched for, and may lie lower.", "energies": "Differences of single points on those structures, with all electrons and scalar relativity (X2C), in x2c-TZVPPall with diffuse s, p and d functions (on H, x2c-TZVPall with a diffuse s). Each electronic state is the lowest found in ωB97X-D3(BJ), and the other methods start from it. Open shells are unrestricted, and so is a singlet where that was found to lower it. The main method is ωB97M-V, whose VV10 term is added after convergence, and B2GP-PLYP is a double hybrid. Each species has the spin that is lowest in ωB97M-V, unless all three other functionals put another lower. PBE0, and r²SCAN more so, tend to spread a hole or an extra electron too widely, which makes such ions too stable. An anion counts only if it holds its electron, in ωB97M-V and at its own structure, since the energy of one that doesn't depends on the basis.", "shared_terms": "Every method's value includes the same spin–orbit shift, from two-component X2C with Boettger's screening, in a split-valence basis, with 30% exact and 70% non-collinear Slater exchange, whose spin part is scaled where a transition metal's spin would otherwise change. In tests that scaling itself lowered a state by up to 0.14 eV (2% of an ionisation energy), and which states had it isn't recorded. The shift can also miss much of a degenerate level's lowering, which matters most in small radicals of heavy metals. Adiabatic values and thresholds are for 0 K, with the same unscaled zero-point energies. Vertical ones have none. An affinity is positive where the anion lies below the neutral.", "neutrals_whose_search_was_refined_in_PBE0-D3(BJ)_in_dft": ["RhCp(thf)", "Cp", "RhCp", "THF"]}, "checks_against_measurements": ["On 24 measured vertical ionisation energies of transition metals' compounds (d⁰ and d¹⁰ halides and oxides, metallocenes and two carbonyls), ωB97M-V is off by a mean of 0.22 eV (2.3%), which passes the limit of 5% that was set beforehand, as do its trends. It had no case like this one, so this counts as unchecked.", "On 23 measured adiabatic ionisation energies of transition metals' compounds (small oxides, carbonyls, Cp compounds and three monofluorides), ωB97M-V is off by a mean of 0.22 eV (2.9%), which passes the limit of 5% that was set beforehand, as do its trends. It had no case like this one, so this counts as unchecked.", "On 36 measured adiabatic electron affinities of transition metals' compounds (mostly oxides and carbonyls, with only two halides), ωB97M-V is off by a mean of 0.20 eV (9.8%), which passes the limit of 12% that was set beforehand, as do its trends. It had no case like this one, so this counts as unchecked.", "On 14 measured vertical detachment energies (two thirds of them of metal halides' closed-shell anions), ωB97M-V is off by a mean of 0.13 eV (2.7%), but that is too few to judge. It gave no value for 1 more. Its mean signed error is -2.0%, and its largest is 0.22 eV. Its differences between related molecules are 17% off, and 5 of the 5 that are clearly not zero have the right sign. The other methods' mean errors are PBE0-D3(BJ) 11.1% on 14, r²SCAN-D4 15.0% on 14, B2GP-PLYP-D3(BJ) 5.4% on 14, CCSD(T) 1.2% on 14.", "On 16 measured thresholds of dissociative ionisation (of halomethanes, three hydrides and three carbonyls), ωB97M-V is off by a mean of 0.25 eV (2.1%), which passes the limit of 3% that was set beforehand, as do its trends. It had no case like this one, so this counts as unchecked.", "Vertical affinities and the other thresholds have no check of their own."], "check_of_the_search": "120 of these molecules, of up to 25 atoms, were drawn at random and calculated again from other starts, with twice the search. Of 63 main-group ones, 59 kept their ionisation energies and adiabatic affinity within 0.05 eV (about 0.5% of an ionisation energy), and in 1 a value changed by over 0.2 eV or only one search found the ion. Of 57 with a transition metal, 54 kept their ionisation energies and adiabatic affinity within 0.05 eV (about 0.5% of an ionisation energy), and in none a value changed by over 0.2 eV or only one search found the ion.", "check_in_a_second_code": "Psi4 1.11 repeated ωB97M-V's single points for 56 small molecules drawn at random, from its own first guess and with no search for the electronic state. Of 99 adiabatic ionisation energies and affinities, 88 agree within 0.02 eV (about 0.2% of an ionisation energy, or 1% of an affinity), and 9 differ by over 0.1 eV. In 8 of those Psi4's total energies are the higher, as they would be if it stopped in a higher state. The median difference is 0.3 meV. ", "doubts": ["Some of these results are doubtful; see the notes after them."], "ionisation": {"vertical_ionisation_energy": {"eV": {"ωB97M-V": 5.96, "PBE0-D3(BJ)": 5.95, "r²SCAN-D4": 5.93, "B2GP-PLYP-D3(BJ)": 5.89}, "agreement": "They agree on its sign, and span 0.07 eV (1% of ωB97M-V's).", "of_which_eV": {"spin–orbit": -0.02}}, "adiabatic_ionisation_energy": {"eV": {"ωB97M-V": 5.56, "PBE0-D3(BJ)": 5.49, "r²SCAN-D4": 5.49, "B2GP-PLYP-D3(BJ)": 5.37}, "agreement": "They agree on its sign, and span 0.19 eV (3% of ωB97M-V's).", "of_which_eV": {"zero-point": 0.03, "spin–orbit": 0.0}}, "the_ion's_relaxation_from_the_neutral's_structure_in_ωB97M-V_eV": -0.45, "the_orbital_that_is_emptied_in_ωB97M-V": {"percent_on": {"Rh 4d": 48, "C 2p": 39, "Rh 5s": 8}, "rms_radius_Å": 1.8, "without_that_electron_it_is_a": "doublet"}}, "attachment": {"adiabatic_electron_affinity": {"the_ion_is": "loosely held pieces", "eV": {"ωB97M-V": 0.01, "PBE0-D3(BJ)": 0.16, "r²SCAN-D4": 0.17, "B2GP-PLYP-D3(BJ)": 0.04}, "agreement": "They leave its sign open, as one is within 0.05 eV of zero, and span 0.16 eV.", "of_which_eV": {"zero-point": 0.07, "spin–orbit": 0.0}}, "anion's_vertical_detachment_energy": {"the_ion_is": "loosely held pieces", "eV": {"ωB97M-V": 0.73, "PBE0-D3(BJ)": 0.88, "r²SCAN-D4": 1.05, "B2GP-PLYP-D3(BJ)": 0.89}, "agreement": "They agree on its sign, and span 0.32 eV (44% of ωB97M-V's).", "of_which_eV": {"spin–orbit": 0.0}}, "the_extra_electron's_orbital_in_the_relaxed_anion_in_ωB97M-V": {"percent_on": {"Rh 5s": 84, "beyond the free atoms' filled and partly filled shells": 11}, "rms_radius_Å": 2.4, "without_that_electron_it_is_a": "triplet"}, "notes": ["At the neutral's structure, RhCp(thf)⁻ isn't bound in these calculations, so no vertical affinity is given.", "RhCp(thf)⁻ has 1 stretched or broken Rh–O bond (5.69 Å). Without the long bond, its pieces are C5H5Rh (Hirshfeld charge -0.87) and C4H8O (Hirshfeld charge -0.13).", "A spectrum is unlikely to show the adiabatic value, since that form is so unlike the neutral, and a barrier may lie between them.", "With its dipole of 4.4 D in ωB97M-V, the neutral may hold an electron very weakly at its own structure, farther out than these bases reach."]}, "breaking": {"a_threshold_is": "The least energy that an electron has to bring, for two parts at rest in their lowest forms. An ion can appear later than that, since no barrier or rate of breaking is calculated, and attachment happens only at the molecule's resonances, which aren't calculated either. A negative threshold means that the step gives out energy. To break a bond into neutrals or an ion pair, an electron usually has to excite the molecule first, which can take several eV more than the energy given. Only the breaks that are listed were calculated, and another, such as one within a ligand or the loss of H2 or HX, may need less.", "breaks": [{"parts": [{"species": "Rh(thf)", "name": "(tetrahydrofuran)rhodium", "spins": {"Rh(thf)": "doublet", "Rh(thf)⁺": "triplet", "Rh(thf)⁻": "triplet"}, "in_ωB97M-V_eV": {"adiabatic ionisation energy": 5.76, "adiabatic electron affinity, to Rh(thf)⁻ (as loosely held pieces)": 0.62}, "notes": ["Rh(thf)⁻ has 1 stretched or broken Rh–O bond (4.85 Å). Without the long bond, its pieces are Rh (Hirshfeld charge -0.80) and C4H8O (Hirshfeld charge -0.20).", "In the search's def2-SVP, the lowest form with the neutral's bonds is a singlet 0.7 eV higher, which may not be a minimum."]}, {"species": "Cp", "name": "cyclopentadienyl radical", "spins": {"Cp": "doublet", "Cp⁺": "triplet", "Cp⁻": "singlet"}, "in_ωB97M-V_eV": {"adiabatic ionisation energy": 8.32, "adiabatic electron affinity": 1.78}}], "thresholds": [{"bond dissociation energy at 0 K": "RhCp(thf) → Rh(thf) + Cp", "eV": {"ωB97M-V": 3.4, "PBE0-D3(BJ)": 3.47, "r²SCAN-D4": 3.62, "B2GP-PLYP-D3(BJ)": 3.55}, "agreement": "They agree on its sign, and span 0.22 eV (6% of ωB97M-V's).", "of_which_eV": {"zero-point": -0.14, "spin–orbit": -0.13}}, {"dissociative ionisation": "e⁻ + RhCp(thf) → Rh(thf)⁺ + Cp + 2 e⁻", "eV": {"ωB97M-V": 9.16, "PBE0-D3(BJ)": 9.21, "r²SCAN-D4": 9.48, "B2GP-PLYP-D3(BJ)": 9.34}, "agreement": "They agree on its sign, and span 0.32 eV (3% of ωB97M-V's).", "of_which_eV": {"zero-point": -0.15, "spin–orbit": -0.05}, "dissociation_energy_of_RhCp(thf)⁺_into_these_in_ωB97M-V_eV": 3.6}, {"dissociative ionisation": "e⁻ + RhCp(thf) → Rh(thf) + Cp⁺ + 2 e⁻", "eV": {"ωB97M-V": 11.72, "PBE0-D3(BJ)": 11.72, "r²SCAN-D4": 11.82, "B2GP-PLYP-D3(BJ)": 11.73}, "agreement": "They agree on its sign, and span 0.10 eV (1% of ωB97M-V's).", "of_which_eV": {"zero-point": -0.06, "spin–orbit": -0.13}, "dissociation_energy_of_RhCp(thf)⁺_into_these_in_ωB97M-V_eV": 6.16}, {"dissociative attachment": "e⁻ + RhCp(thf) → Rh(thf)⁻ (as loosely held pieces) + Cp", "eV": {"ωB97M-V": 2.78, "PBE0-D3(BJ)": 2.59, "r²SCAN-D4": 2.71, "B2GP-PLYP-D3(BJ)": 2.8}, "agreement": "They agree on its sign, and span 0.21 eV (8% of ωB97M-V's).", "of_which_eV": {"zero-point": -0.18, "spin–orbit": -0.06}, "dissociation_energy_of_RhCp(thf)⁻_into_these_in_ωB97M-V_eV": 2.8}, {"dissociative attachment": "e⁻ + RhCp(thf) → Rh(thf) + Cp⁻", "eV": {"ωB97M-V": 1.62, "PBE0-D3(BJ)": 1.74, "r²SCAN-D4": 1.93, "B2GP-PLYP-D3(BJ)": 1.71}, "agreement": "They agree on its sign, and span 0.31 eV (19% of ωB97M-V's).", "of_which_eV": {"zero-point": -0.14, "spin–orbit": -0.13}, "dissociation_energy_of_RhCp(thf)⁻_into_these_in_ωB97M-V_eV": 1.63}, {"ion pair": "e⁻ + RhCp(thf) → Rh(thf)⁺ + Cp⁻ + e⁻", "eV": {"ωB97M-V": 7.38, "PBE0-D3(BJ)": 7.48, "r²SCAN-D4": 7.79, "B2GP-PLYP-D3(BJ)": 7.51}, "agreement": "They agree on its sign, and span 0.41 eV (6% of ωB97M-V's).", "of_which_eV": {"zero-point": -0.15, "spin–orbit": -0.05}}]}, {"parts": [{"species": "RhCp", "name": "(cyclopentadienyl)rhodium", "spins": {"RhCp": "triplet", "RhCp⁺": "doublet", "RhCp⁻": "quartet"}, "in_ωB97M-V_eV": {"adiabatic ionisation energy": 6.57, "adiabatic electron affinity": 0.5}}, {"species": "THF", "name": "tetrahydrofuran", "spins": {"THF": "singlet", "THF⁺": "doublet"}, "in_ωB97M-V_eV": {"adiabatic ionisation energy": 9.22}, "notes": ["No form of THF⁻ was found that holds its electron and lies less than 1 eV above THF, in ωB97X-D3(BJ) and without zero-point energy."]}], "thresholds": [{"bond dissociation energy at 0 K": "RhCp(thf) → RhCp + THF", "eV": {"ωB97M-V": 0.76, "PBE0-D3(BJ)": 0.73, "r²SCAN-D4": 0.9, "B2GP-PLYP-D3(BJ)": 0.85}, "agreement": "They agree on its sign, and span 0.17 eV (22% of ωB97M-V's).", "of_which_eV": {"zero-point": -0.06, "spin–orbit": 0.0}}, {"dissociative ionisation": "e⁻ + RhCp(thf) → RhCp⁺ + THF + 2 e⁻", "eV": {"ωB97M-V": 7.32, "PBE0-D3(BJ)": 7.27, "r²SCAN-D4": 7.38, "B2GP-PLYP-D3(BJ)": 7.27}, "agreement": "They agree on its sign, and span 0.11 eV (2% of ωB97M-V's).", "of_which_eV": {"zero-point": -0.06, "spin–orbit": 0.0}, "dissociation_energy_of_RhCp(thf)⁺_into_these_in_ωB97M-V_eV": 1.76}, {"dissociative ionisation": "e⁻ + RhCp(thf) → RhCp + THF⁺ + 2 e⁻", "eV": {"ωB97M-V": 9.98, "PBE0-D3(BJ)": 9.78, "r²SCAN-D4": 9.82, "B2GP-PLYP-D3(BJ)": 10.17}, "agreement": "They agree on its sign, and span 0.39 eV (4% of ωB97M-V's).", "of_which_eV": {"zero-point": -0.15, "spin–orbit": 0.0}, "dissociation_energy_of_RhCp(thf)⁺_into_these_in_ωB97M-V_eV": 4.42}, {"dissociative attachment": "e⁻ + RhCp(thf) → RhCp⁻ + THF", "eV": {"ωB97M-V": 0.25, "PBE0-D3(BJ)": 0.1, "r²SCAN-D4": 0.12, "B2GP-PLYP-D3(BJ)": 0.22}, "agreement": "They agree on its sign, and span 0.15 eV (60% of ωB97M-V's).", "of_which_eV": {"zero-point": -0.08, "spin–orbit": 0.0}, "dissociation_energy_of_RhCp(thf)⁻_into_these_in_ωB97M-V_eV": 0.27}, {"ion pair": "e⁻ + RhCp(thf) → RhCp⁻ + THF⁺ + e⁻", "eV": {"ωB97M-V": 9.47, "PBE0-D3(BJ)": 9.15, "r²SCAN-D4": 9.03, "B2GP-PLYP-D3(BJ)": 9.55}, "agreement": "They agree on its sign, and span 0.52 eV (5% of ωB97M-V's).", "of_which_eV": {"zero-point": -0.18, "spin–orbit": 0.0}}]}], "notes": ["In ωB97M-V the lowest dissociative ionisation here is e⁻ + RhCp(thf) → RhCp⁺ + THF + 2 e⁻, at 7.32 eV. It's the lowest in the other methods too.", "In ωB97M-V the lowest dissociative attachment here is e⁻ + RhCp(thf) → RhCp⁻ + THF, at 0.25 eV. It's the lowest in the other methods too."]}, "structures": [{"species": "RhCp(thf)", "spin": "triplet", "⟨S²⟩_in_ωB97M-V": 2.01, "spins_relaxed": ["singlet", "triplet"], "electronic_energies_of_other_low_spins_over_this_one_eV": {"singlet": {"ωB97M-V": 0.24, "PBE0-D3(BJ)": 0.26, "r²SCAN-D4": 0.25, "B2GP-PLYP-D3(BJ)": 0.26, "note": "This is a mixture of spins (⟨S²⟩ is 0.94 in ωB97M-V), so the pure singlet's gap may differ much. It's probably about twice as large."}}, "in_ωB97X-D3(BJ)": {"parts": [{"part": "Rh", "count": 1, "Hirshfeld_charge_e": 0.14, "Hirshfeld_spin": 1.58}, {"part": "Cp", "count": 1, "distances_Å": {"Rh–C": [2.217, 2.228, 2.283, 2.304, 2.338]}, "Hirshfeld_charge_e": -0.3, "Hirshfeld_spin": 0.36}, {"part": "thf", "count": 1, "distances_Å": {"Rh–O": 2.236}, "Hirshfeld_charge_e": 0.15, "Hirshfeld_spin": 0.06}], "angles_degrees": {"Cp–Rh–O": [147]}, "zero_point_energy_eV": 5.536, "atoms_Å": "Rh 0.000 0.000 0.000; C -0.245 -2.019 -0.882; C -1.212 -1.147 -1.477; C -0.508 -0.164 -2.242; C 0.887 -0.429 -2.120; C 1.054 -1.569 -1.280; H -0.462 -2.907 -0.287; H -2.295 -1.249 -1.407; H -0.964 0.623 -2.843; H 1.690 0.133 -2.599; H 2.002 -2.040 -1.019; C -0.514 3.487 -0.234; C 0.898 3.316 -0.846; C 1.679 2.570 0.241; O 0.677 1.877 1.008; C -0.395 2.827 1.144; H -1.264 2.964 -0.844; H -0.817 4.541 -0.148; H 1.374 4.276 -1.094; H 0.850 2.709 -1.761; H 2.384 1.818 -0.135; H 2.206 3.267 0.918; H -0.112 3.556 1.924; H -1.290 2.279 1.470"}}, {"species": "RhCp(thf)⁺", "spin": "doublet", "⟨S²⟩_in_ωB97M-V": 0.76, "spins_relaxed": ["doublet", "quartet"], "starts_relaxed": {"by the learned potential": 32, "by DFT": 4}, "in_ωB97X-D3(BJ)": {"parts": [{"part": "Rh", "count": 1, "Hirshfeld_charge_e": 0.45, "Hirshfeld_spin": 0.73}, {"part": "Cp", "count": 1, "distances_Å": {"Rh–C": [2.128, 2.15, 2.164, 2.21, 2.238]}, "Hirshfeld_charge_e": 0.24, "Hirshfeld_spin": 0.24}, {"part": "thf", "count": 1, "distances_Å": {"Rh–O": 2.084}, "Hirshfeld_charge_e": 0.31, "Hirshfeld_spin": 0.04}], "angles_degrees": {"Cp–Rh–O": [141]}, "zero_point_energy_eV": 5.563, "atoms_Å": "Rh 0.000 0.000 0.000; C -1.801 -1.215 0.536; C -2.163 0.054 0.045; C -1.656 0.171 -1.325; C -1.012 -1.044 -1.665; C -0.996 -1.845 -0.478; H -2.008 -1.612 1.530; H -2.741 0.813 0.573; H -1.809 1.026 -1.985; H -0.539 -1.287 -2.616; H -0.517 -2.821 -0.383; C 0.963 4.125 1.127; C 2.028 3.808 0.071; C 2.116 2.290 0.131; O 0.777 1.856 0.540; C -0.039 3.002 0.925; H 0.506 5.115 0.991; H 1.391 4.081 2.140; H 2.998 4.281 0.280; H 1.696 4.137 -0.926; H 2.347 1.815 -0.835; H 2.823 1.936 0.897; H -0.598 2.716 1.826; H -0.741 3.210 0.101"}}, {"species": "RhCp(thf)⁻", "spin": "quartet", "⟨S²⟩_in_ωB97M-V": 3.76, "spins_relaxed": ["doublet", "quartet"], "electronic_energies_of_other_low_spins_over_this_one_eV": {"doublet": {"ωB97M-V": 0.08, "PBE0-D3(BJ)": 0.22, "r²SCAN-D4": 0.1, "B2GP-PLYP-D3(BJ)": 0.46}}, "starts_relaxed": {"by the learned potential": 48, "by DFT": 6}, "in_ωB97X-D3(BJ)": {"parts": [{"part": "Rh", "count": 1, "Hirshfeld_charge_e": -0.28, "Hirshfeld_spin": 2.52}, {"part": "Cp", "count": 1, "distances_Å": {"Rh–C": [2.331, 2.331, 2.332, 2.333, 2.334]}, "Hirshfeld_charge_e": -0.58, "Hirshfeld_spin": 0.36}, {"part": "thf", "count": 1, "distances_Å": {"Rh–O": 5.69}, "Hirshfeld_charge_e": -0.13, "Hirshfeld_spin": 0.11}], "angles_degrees": {"Cp–Rh–O": [111]}, "zero_point_energy_eV": 5.469, "atoms_Å": "Rh 0.000 0.000 0.000; C 1.550 1.103 1.347; C 0.737 0.288 2.192; C -0.602 0.775 2.117; C -0.618 1.888 1.225; C 0.712 2.091 0.748; H 2.626 1.004 1.204; H 1.083 -0.546 2.804; H -1.462 0.370 2.653; H -1.493 2.482 0.956; H 1.034 2.871 0.057; C 3.833 -0.971 -0.723; C 3.454 -1.900 0.452; C 3.642 -3.307 -0.130; O 4.573 -3.166 -1.203; C 4.199 -1.949 -1.848; H 2.987 -0.323 -1.003; H 4.691 -0.331 -0.464; H 4.118 -1.739 1.317; H 2.415 -1.726 0.774; H 4.056 -4.040 0.580; H 2.681 -3.693 -0.520; H 5.045 -1.625 -2.473; H 3.323 -2.129 -2.501"}}], "notes_on_the_results": {"doubts": ["The doublet of RhCp(thf)⁻ lies too close to its quartet to be sure of its spin.", "The methods disagree on the spin of Rh(thf): the quartet is lower in PBE0-D3(BJ) and r²SCAN-D4, by up to 0.06 eV. The relaxed Rh(thf) is taken as the doublet in every method."]}, "run_times": ["ωB97X-D3(BJ) relaxations of a neutral species, with its vibrations, and its single points in four functionals and with spin–orbit coupling, and its ions at that structure, its Hartree–Fock orbitals and its dipole in small fields, in PySCF (24 atoms): 2,926 s on 16 vCPUs (Intel Xeon).", "search over the ions' shapes, conformers and spins, with the learned potential OrbMol-v2, 5 runs (10 to 24 atoms): 28 to 305 s each on 4 vCPUs (AMD EPYC).", "ωB97X-D3(BJ) relaxations of a cation, with its vibrations, and its single points in four functionals and with spin–orbit coupling, in PySCF (24 atoms): 2,267 s on 16 vCPUs (AMD EPYC).", "ωB97X-D3(BJ) relaxations of an anion, with its vibrations, and its single points in four functionals and with spin–orbit coupling, in PySCF (24 atoms): 3,913 s on 16 vCPUs (AMD EPYC).", "search over shapes, conformers and spins, with the learned potential OrbMol-v2 (14 atoms): 73 s on 4 vCPUs (AMD EPYC).", "ωB97X-D3(BJ) relaxations of a neutral species, with its vibrations, and its single points in four functionals and with spin–orbit coupling, and its ions at that structure, its Hartree–Fock orbitals and its dipole in small fields, in PySCF, 2 runs (11 to 14 atoms): 1,437 to 1,481 s each on 8 vCPUs (AMD EPYC).", "ωB97X-D3(BJ) relaxations of a cation, with its vibrations, and its single points in four functionals and with spin–orbit coupling, in PySCF, 2 runs (11 to 14 atoms): 581 to 981 s each on 8 vCPUs (AMD EPYC).", "ωB97X-D3(BJ) relaxations of an anion, with its vibrations, and its single points in four functionals and with spin–orbit coupling, in PySCF, 2 runs (11 to 14 atoms): 1,202 to 1,472 s each on 8 vCPUs (AMD EPYC).", "ωB97X-D3(BJ) relaxations of a neutral species, with its vibrations, and its single points in four functionals and with spin–orbit coupling, and its ions at that structure, its Hartree–Fock orbitals and its dipole in small fields, in PySCF, 2 runs (10 to 13 atoms): 278 to 519 s each on 4 vCPUs (AMD EPYC).", "ωB97X-D3(BJ) relaxations of a cation, with its vibrations, and its single points in four functionals and with spin–orbit coupling, in PySCF, 2 runs (10 to 13 atoms): 252 to 537 s each on 4 vCPUs (AMD EPYC).", "ωB97X-D3(BJ) relaxations of an anion, with its vibrations, and its single points in four functionals and with spin–orbit coupling, in PySCF (10 atoms): 441 s on 4 vCPUs (AMD EPYC).", "ωB97X-D3(BJ) relaxations of an anion, in PySCF (13 atoms): 40 s on 4 vCPUs (Intel Xeon)."]}